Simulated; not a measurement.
{"formula": "Mg2HgSe3", "space_group": "Cc", "property": "surface energy and band edges", "of": {"face": "(0 1 0)", "termination": "MgHgSe2, with Mg2Se2 at 2.10 Å beneath it as cut"}, "method": {"name": "r²SCAN+rVV10 on a slab, with HSE06 for the band edges that are marked so", "program": "dft", "known_error": "In our tests on ten faces, ionisation energies were on average 0.4 eV off in HSE06 and 0.8 in r²SCAN, and up to 1.1 and 1.7 too low (MgO), and seven faces' affinities 0.3 and 0.4 eV off on average, and up to 0.9 and 1.2; the surface energy is untested."}, "notes": ["The cut breaks 3.9 Hg–Se (2.67 Å) and 3.9 Mg–Se (2.56 Å) bonds per nm², for the two new faces together.", "The slab is bare and stoichiometric. A learned potential (PET-OMat) chose its cut and starting positions, from which r²SCAN+rVV10 relaxed it, with its middle held. A reconstruction may have been missed.", "The values leave out spin–orbit coupling.", "The remaining notes are on the crystal's structure and ground state.", "The gap in r²SCAN+rVV10 is typically 20 to 30% too narrow, by our tests."], "values": {"surface_energy_J_per_m2": 0.48, "ionisation_energy_eV": 6.36, "electron_affinity_eV": 4.63, "ionisation_energy_hse06_eV": 6.64, "electron_affinity_hse06_eV": 4.44, "gap_at_face_eV": 1.73, "tensile_surface_stress_averaged_over_directions_N_per_m": 0.1, "outer_atoms_move_out_from_slab_middle_A": {"Se": 0.17, "Hg": -0.51, "Mg": -0.48}}, "structure": {"cell": {"a": 7.337, "b": 12.709, "c": 7.361, "beta": 109.6}, "sites": [["Mg", "4a", 0, 0.0821, 0], ["Mg", "4a", 0.0043, 0.2491, 0.5003], ["Hg", "4a", 0.0036, 0.4137, -0.0001], ["Se", "4a", 0.3707, 0.0876, 0.116], ["Se", "4a", 0.3745, 0.2571, 0.6309], ["Se", "4a", 0.3896, 0.4161, 0.1309]], "relaxed_in": "r²SCAN+rVV10", "starting_structure": "a calculated one from the Alexandria database", "slab": {"atoms": 36, "thickness_A": 19.1, "surface_cell": {"a": 7.34, "b": 7.36, "gamma": 70.4}}}, "ground_state": {"method": "r²SCAN+rVV10", "program": "dft", "energy_above_hull_meV_per_atom": 33, "magnetic_order": "none"}, "run_times": {"this_property": ["The learned potential PET-OMat, first guess at the structure, which DFT may not use (12 atoms): 9 s on 4 vCPUs (Intel Xeon).", "The learned potential PET-OMat, screening and relaxations of candidate slabs, 4 runs (at most 128 atoms): from 62 s (1 face) to 3.6 min (15 faces) on 16 vCPUs, summing to 6.8 min.", "r²SCAN+rVV10 relaxation in a fixed cell (24 atoms, 9 k-points, cell with vacuum, 5 steps): 5.2 min on 4 vCPUs (AMD EPYC 7R43).", "r²SCAN+rVV10 relaxation in a fixed cell, 5 runs (cell with vacuum): from 38 s (36 atoms, 9 k-points, 5 steps) to 1.7 min (96 atoms, 3 k-points, 4 steps) on 16 vCPUs (AMD EPYC), summing to 5.7 min.", "r²SCAN+rVV10 single point, 8 runs: from 13 s (12 atoms, 36 k-points) to 3.0 min (24 atoms, 9 k-points, cell with vacuum) on 4 vCPUs, summing to 7.7 min.", "r²SCAN+rVV10 single point, 12 runs: from 26 s (60 atoms, 2 k-points, cell with vacuum) to 4.3 min (36 atoms, 64 k-points, cell with vacuum) on 16 vCPUs (AMD EPYC), summing to 17 min.", "r²SCAN+rVV10 single point with band energies, 3 runs (cell with vacuum): from 59 s (36 atoms, 9 k-points, bands at 20 k-points) to 4.3 min (96 atoms, 4 k-points, bands at 12 k-points) on 16 vCPUs (AMD EPYC), summing to 9.0 min.", "r²SCAN+rVV10 single point with band energies (12 atoms, 3×3×3 k-mesh, bands at 1 k-point): 14 s on 4 vCPUs (AMD EPYC).", "HSE06 single point with band energies (12 atoms, 3×3×3 k-mesh, bands at 2 k-points): 37 s on 16 vCPUs (AMD EPYC).", "HSE06 single point, 3 runs (cell with vacuum): from 4.8 min (60 atoms, 1 k-point) to 53 min (60 atoms, 2 k-points) on 16 vCPUs (AMD EPYC), summing to 63 min.", "Together these used 28 vCPU-hours.", "These runs were for 5 cuts of its faces together."]}}